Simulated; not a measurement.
{"formula": "ScMg8", "space_group": "I4/mmm", "property": "relaxed structure and formation energy", "method": {"name": "r²SCAN", "program": "dft", "known_error": "On alloys and other crystals with few anions or none in our tests, it missed measured formation enthalpies by 0.05 eV per atom and volumes by 1.5% on average. Its competing phases and elements may have used any of our builds. Put on one zero, their energies agreed within 0.13 meV per atom in nine of ten, but about one magnetic run in fifty ended in another state."}, "notes": ["A learned potential took the relaxation's first steps, and DFT finished it. No distortion of lower symmetry was looked for, except any that an order of spins or orbitals brings, so the crystal may be unstable against one.", "The hull is built from a list of measured and predicted phases of these elements, in the same method. Most of those were relaxed by a learned potential and then loosely by DFT, which in a few left the potential's cell as it was.", "In our tests the cohesive energies of 22 transition metals missed by 0.4 eV per atom on average, and a compound carries its elements' errors in proportion.", "The states at the Fermi level are averaged over about 0.1 eV.", "A label such as Mg1 counts that element's sites, in the structure's order.", "The formation energy is relative to hcp Sc (ferromagnetic in r²SCAN, unlike the real metal; the moments lower that metal by about 40 meV per Sc atom) and hcp Mg.", "Our list of phases has no other structure of this formula, so none was compared."], "values": {"formation_energy_eV_per_atom": -0.005, "energy_above_hull_meV_per_atom": 10, "cohesive_energy_eV_per_atom": 1.97, "band_gap_eV": 0.0, "states_at_fermi_level_per_eV_per_atom": 0.49, "unenhanced_sommerfeld_coefficient_mJ_per_K2_per_mol_of_atoms": 1.16, "density_g_per_cm3": 1.94, "volume_Å3_per_atom": 22.75, "magnetic_order": "none", "dimensions_of_bonding": 3, "is_polar": false, "nearest_neighbours_Å": {"Mg–Mg": 3.11, "Sc–Mg": 3.14}, "neighbours": {"Sc": "12 Mg (4 at 3.14 and 8 at 3.22 Å) [cuboctahedron]", "Mg1": "10 Mg at 3.12 to 3.21 Å and 2 Sc at 3.22 Å [cuboctahedron]", "Mg2": "11 Mg at 3.11 to 3.21 Å and 1 Sc at 3.14 Å [cuboctahedron]"}, "lowest_mixture_of_other_formulas": [{"formula": "ScMg7", "space_group": "I4/mmm", "share_of_atoms": 0.889, "formation_energy_eV_per_atom": -0.017, "structure_is_from": "Alexandria"}, {"formula": "Mg", "share_of_atoms": 0.111}], "energy_above_that_mixture_meV_per_atom": 10}, "structure": {"cell": {"a": 9.402, "c": 4.632}, "sites": [["Sc", "2a", 0, 0, 0], ["Mg", "8h", 0.3321, 0.3321, 0], ["Mg", "8i", 0.3344, 0, 0]], "relaxed_in": "r²SCAN", "before_relaxation": {"source": "a calculated one from the Alexandria database", "space_group": "I4/mmm", "cell": {"a": 9.437, "c": 4.648}, "sites": [["Sc", "2a", 0, 0, 0], ["Mg", "8h", 0.3331, 0.3331, 0], ["Mg", "8i", 0.3344, 0, 0]]}}, "notes_on_the_results": {"notes": ["The relaxed crystal is itself among the listed phases, one from Alexandria.", "No lower state came from starting with parallel or opposed spins. The first, coarse run had moments, which died in the relaxation."]}, "run_times": {"relaxation_and_ground_state": ["The learned potential PET-MAD, first guess at the structure, which DFT may not use (9 atoms): 10 s on 4 vCPUs (AMD EPYC).", "r²SCAN single point, 7 runs: from 5 s (9 atoms, 160 k-points, light settings) to 19 s (18 atoms, 80 k-points, spin-polarised, light settings) on 4 vCPUs (AMD EPYC), summing to 76 s.", "r²SCAN single point, 2 runs (18 atoms, spin-polarised, light settings): 8 s (80 k-points) and 10 s (96 k-points) on 16 vCPUs (AMD EPYC).", "r²SCAN relaxation, 2 runs (9 atoms, 180 k-points, spin-polarised, 7 steps): 11 to 13 s each on 16 vCPUs (AMD EPYC).", "r²SCAN single point with band energies (9 atoms, 320 k-points, bands at 129 k-points): 8 s on 16 vCPUs (AMD EPYC).", "Together these used 19 vCPU-minutes."]}}